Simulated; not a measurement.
{"formula": "Ni2TiSn", "space_group": "Fm-3m", "property": "surface energy and work function", "of": {"face": "(1 0 0)", "termination": "half a plane of Ni, with TiSn at 1.52 Å beneath it as cut"}, "method": {"name": "r²SCAN on a slab", "program": "dft", "known_error": "In our r²SCAN tests, work functions were 0.2 eV too low on average and up to 0.7 (37 faces of 16 crystals), and five elements' mean surface energies within 21% of measurement; compounds' are untested."}, "notes": ["The slab has no spin, so any moment that Ni would take up at the face is left out.", "The surface stress is rough: in our test on one face of a metal, it went from 0.8 to 1.9 N/m with the mesh and the thickness.", "The cut leaves half of one plane on each side, and a face that ends in a whole plane can have very different values.", "The cut breaks 21.7 Ni–Ni (3.03 Å), 21.7 Ni–Sn (2.63 Å), 21.7 Ni–Ti (2.63 Å) and 10.9 Ti–Sn (3.03 Å) bonds per nm², for the two new faces together.", "The slab is bare and stoichiometric. A learned potential (PET-OMat) chose its cut and starting positions, from which r²SCAN relaxed it. A reconstruction may have been missed, and no other thickness was tried.", "The values leave out spin–orbit coupling."], "structure": {"cell": {"a": 6.067}, "sites": [["Ni", "8c", 0.25, 0.25, 0.25], ["Ti", "4a", 0, 0, 0], ["Sn", "4b", 0.5, 0.5, 0.5]], "relaxed_in": "r²SCAN", "starting_structure": "a measured one from the Crystallography Open Database", "slab": {"atoms": 40, "thickness_A": 15.2, "surface_cell": {"a": 4.29, "b": 8.58, "gamma": 90.0}}}, "values": {"surface_energy_J_per_m2": 2.06, "work_function_eV": 4.44, "tensile_surface_stress_averaged_over_directions_N_per_m": 1.4, "outer_atoms_move_out_from_slab_middle_A": {"Ni": -0.31}}, "ground_state": {"method": "r²SCAN", "program": "dft", "energy_above_hull_meV_per_atom": 56, "magnetic_order": "none"}, "notes_on_the_results": {"notes": ["Another cut of this face gives 2.03 J/m², as the mean of its two sides."]}, "run_times": {"this_property": ["The learned potential PET-OMat, first guess at the structure, which DFT may not use (4 atoms): 7 s on 4 vCPUs (Intel Xeon).", "The learned potential PET-OMat, screening and relaxations of candidate slabs, 3 runs (at most 112 atoms): from 23 s (1 face) to 68 s (8 faces) on 16 vCPUs, summing to 2.2 min.", "r²SCAN relaxation in a fixed cell, 5 runs (cell with vacuum): from 22 s (16 atoms, 81 k-points, 5 steps) to 78 s (40 atoms, 45 k-points, 7 steps) on 16 vCPUs (AMD EPYC), summing to 3.5 min.", "r²SCAN single point, 6 runs: from 22 s (20 atoms, 169 k-points, cell with vacuum) to 64 s (40 atoms, 91 k-points, cell with vacuum) on 16 vCPUs (AMD EPYC), summing to 4.4 min.", "r²SCAN single point, 4 runs: from 27 s (4 atoms, 3,211 k-points) to 57 s (4 atoms, 3,627 k-points) on 4 vCPUs (AMD EPYC), summing to 2.7 min.", "Together these used 2.9 vCPU-hours.", "These runs were for 5 cuts of its faces together."]}}